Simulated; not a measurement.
{"material": "amorphous SiO₂/largely crystalline HfO₂ with an oxide layer of 75% Rb and 25% Nb", "family": "dipole layers between amorphous silica and largely crystalline hafnia", "design": {"dopant": "Nb", "codopant": "Rb", "share": 75}, "added_cations_1e14_per_cm2": {"Nb": 1.81, "Rb": 5.44}, "method": "Learned potentials made this structure. NEP89 quenched the two films, and PET-MAD relaxed them, and then, with every mass set to 25 u, melted the middle of the stack at 5000 K, held it at 3200 K for 4.5 ps, cooled it to 1400 K in 9 ps and then to 100 K, and relaxed it. r²SCAN at 500 eV (PAW, Γ point, dipole correction) then relaxed it for up to 12 steps, towards 0.12 eV/Å. Atoms tagged 0 stayed where the potentials put them, and those tagged 2 moved as one body. The undoped stacks' and crystalline oxides' values were calculated beforehand in the DFT code, with the same PAW files. A threshold shift is the vacuum step of a blank, which is the same stack with a layer of HfO₂, less this stack's.", "check_against_measurements": "This method missed its check: for six elements, differences between mean shifts were 0.32 V off, where 0.25 was allowed and predicting no change gives 0.44. That supports a large change's direction, and not its size. The other quantities are unchecked. No measured shift was compared for Nb. No measured shift was compared for Rb.", "limits": "There is no silicon channel, gate metal or fixed charge, and the layer was put at the interface by hand. The potentials have no explicit long-range electrostatics. PET-MAD's energies favour large dipoles more than r²SCAN's do, so it probably exaggerates differences between layers. The slab's free faces can set its gap. The melt's height is fixed by an assumed volume for each oxide, which the added thickness mostly repeats.", "note": "This is one small glass. Its step scatters from glass to glass by 0.6 to 1.2 V, depending on the layer, so only the mean of many is a prediction. A state's shares are as the DFT code divides it among the atoms, and another division would give other shares.", "zero_of_the_shifts": "The blank only adds HfO₂ to HfO₂, which should shift nothing, yet its vacuum step lies 0.26 ± 0.05 V from that of the stack with no layer, for an unknown cause. So the zero of these shifts is unsure by about that much, and those from the blank were mostly more negative than the measured ones.", "threshold_shift_of_all_cells_V": {"mean": -1.664, "standard_error": 0.115, "cells": 126, "mean_from_the_stack_with_no_layer": -1.396}, "r2SCAN": {"vacuum_step_hafnia_less_silica_eV": 3.65, "slab_gap_eV": 0.622, "highest_filled_state_shares": {"Si": 0.0, "O": 0.91, "Hf": 0.05, "Rb": 0.04, "Nb": 0.0}, "lowest_empty_state_shares": {"Si": 0.29, "O": 0.64, "Hf": 0.0, "Rb": 0.07, "Nb": 0.0}, "threshold_shift_V": -5.178, "largest_force_left_eV_per_angstrom": 0.55, "dopants": {"Nb": {"effective_coordination_number": 3.72, "oxygen_bond_angstrom": 1.858, "share_of_its_oxygens_on_Si": 0.5, "share_of_its_oxygens_on_Hf": 0.25}, "Rb": {"effective_coordination_number": 4.8, "oxygen_bond_angstrom": 2.837, "share_of_its_oxygens_on_Si": 0.56, "share_of_its_oxygens_on_Hf": 0.36}}, "Si_O_Si_bridges": 46, "oxygens_on_one_Si": 5, "O_O_bonds": 0}, "structure_from_the_learned_potentials": {"cell_angstrom": [10.5, 10.5, 30.0], "elements": "Si O O O O O O O O O Si O Si O O Si Si Si O O O O Si O O O O O Si O O Si O O O Si Si O O O O O O O O Si O Si O O Si Si Si O Si Si Si Si O O Si O O Si O O O Si O O Si O O O Hf Hf Hf O O Hf Hf O O O O Hf O O O Hf O O Hf O O O Hf O O Hf Hf Hf O Hf O O O O Hf O Hf O O O Hf Hf O O O O Hf O Hf O Hf O O O O Hf O O O O O O O Hf O O O O Hf Hf O Rb O Rb O Rb Nb Rb O O O Rb O Rb Nb O", "tags": "1011111110001011000010010010010011111100010010001011111110001100110001112112111111112222111212121212212112212222211121222121221212221121112112221111111111111111", "positions_angstrom": [[6.969, 4.498, 11.738], [1.604, 3.578, 8.894], [8.939, 1.814, 9.672], [0.02, 2.9, 11.292], [7.654, 5.873, 12.248], [8.357, 9.778, 10.138], [6.505, 10.415, 12.902], [6.319, 4.647, 10.24], [6.051, 9.409, 10.711], [5.848, 6.997, 9.256], [1.526, 3.075, 7.361], [8.261, 9.441, 5.629], [9.037, 2.132, 11.241], [1.726, 1.472, 7.295], [10.068, 6.714, 11.978], [1.06, 6.703, 11.375], [8.939, 3.014, 6.276], [4.393, 4.19, 7.303], [9.164, 0.213, 7.752], [5.529, 4.785, 6.244], [4.093, 0.529, 10.958], [5.599, 0.946, 6.458], [9.341, 0.075, 6.135], [2.31, 1.116, 12.877], [7.541, 5.536, 7.814], [2.897, 3.779, 6.697], [5.762, 4.262, 12.798], [0.413, 10.182, 5.873], [8.28, 0.438, 9.073], [2.041, 7.204, 12.535], [4.138, 5.215, 8.535], [7.196, 8.347, 6.262], [1.358, 5.149, 10.915], [8.07, 8.469, 12.221], [1.555, 10.49, 10.543], [2.595, 1.03, 11.296], [1.876, 9.123, 9.706], [3.248, 3.755, 13.086], [1.435, 9.415, 8.113], [3.192, 10.084, 6.225], [8.231, 4.339, 5.572], [8.636, 0.791, 12.065], [5.116, 2.912, 7.998], [6.744, 0.899, 8.788], [8.432, 6.857, 9.976], [7.1, 5.345, 6.254], [7.702, 2.66, 7.299], [7.386, 6.855, 8.758], [3.406, 8.682, 10.081], [7.171, 6.848, 5.574], [1.3, 3.563, 10.507], [5.08, 5.64, 9.821], [2.856, 2.334, 13.903], [8.036, 3.313, 11.76], [4.655, 9.783, 10.054], [8.538, 7.069, 11.595], [7.493, 9.897, 11.61], [1.708, 10.411, 6.857], [7.702, 8.119, 7.791], [9.097, 1.572, 5.484], [4.277, 4.935, 12.691], [4.085, 6.173, 13.717], [4.488, 10.1, 8.454], [6.295, 1.896, 7.596], [1.07, 7.745, 10.096], [2.53, 2.571, 10.824], [5.653, 8.899, 6.279], [4.717, 10.113, 6.845], [10.487, 3.394, 6.786], [4.286, 1.629, 14.37], [3.07, 7.462, 13.794], [4.165, 5.614, 11.168], [4.759, 5.923, 24.516], [1.198, 5.932, 20.801], [5.255, 5.965, 18.91], [6.198, 9.426, 22.989], [10.442, 2.431, 19.291], [3.715, 2.398, 20.764], [6.523, 3.983, 18.892], [7.875, 0.676, 20.348], [2.624, 7.654, 20.306], [6.484, 0.695, 18.886], [8.98, 2.423, 20.694], [6.463, 2.391, 20.916], [2.317, 5.925, 24.465], [0.948, 2.425, 22.984], [10.01, 9.425, 24.516], [5.083, 0.676, 22.698], [4.034, 4.004, 18.813], [5.174, 2.38, 19.374], [1.308, 7.644, 18.767], [10.332, 7.675, 22.701], [5.183, 9.449, 19.29], [5.084, 7.674, 22.703], [6.501, 5.915, 20.771], [10.333, 4.176, 22.7], [10.459, 9.482, 19.083], [2.317, 2.425, 24.457], [1.275, 4.11, 18.878], [8.864, 4.173, 24.093], [6.201, 2.425, 22.994], [7.858, 4.19, 20.357], [10.01, 5.924, 24.516], [7.896, 7.654, 20.34], [3.727, 9.422, 20.696], [5.083, 4.174, 22.702], [2.359, 0.672, 22.502], [1.192, 2.425, 20.884], [0.949, 5.926, 22.99], [2.318, 9.428, 24.463], [3.611, 4.172, 24.09], [7.568, 2.428, 24.472], [7.611, 4.17, 22.509], [8.968, 9.44, 20.544], [2.644, 4.181, 20.358], [10.467, 5.887, 19.099], [7.611, 0.68, 22.509], [5.72, 9.936, 15.566], [7.61, 7.674, 22.508], [4.758, 9.424, 24.513], [3.611, 0.673, 24.088], [5.417, 5.802, 17.027], [6.198, 5.924, 22.992], [9.296, 7.667, 18.769], [3.612, 7.673, 24.091], [7.568, 9.428, 24.463], [6.536, 7.797, 18.873], [2.361, 4.176, 22.503], [1.193, 9.415, 20.779], [8.863, 7.674, 24.092], [10.012, 2.423, 24.513], [10.332, 0.674, 22.698], [0.222, 5.984, 16.952], [4.024, 0.676, 18.861], [4.759, 2.422, 24.516], [6.448, 9.454, 20.877], [0.237, 9.355, 16.991], [2.588, 0.659, 20.375], [7.568, 5.926, 24.465], [3.87, 8.862, 13.573], [9.007, 5.912, 20.56], [2.361, 7.674, 22.507], [0.948, 9.425, 22.988], [8.864, 0.674, 24.092], [9.272, 0.756, 18.777], [7.332, 7.629, 16.262], [9.282, 4.114, 18.794], [0.0, 4.826, 14.204], [1.235, 0.759, 18.902], [2.841, 4.783, 16.529], [5.026, 10.35, 14.046], [1.389, 6.473, 7.546], [9.963, 7.702, 14.928], [1.737, 2.668, 14.932], [3.707, 5.918, 20.448], [10.285, 0.497, 14.886], [2.29, 7.457, 15.193], [6.443, 3.513, 16.243], [0.617, 7.68, 16.271], [4.053, 7.789, 18.792]]}, "structure_after_r2SCAN": {"cell_angstrom": [10.5, 10.5, 30.0], "elements": "Si O O O O O O O O O Si O Si O O Si Si Si O O O O Si O O O O O Si O O Si O O O Si Si O O O O O O O O Si O Si O O Si Si Si O Si Si Si Si O O Si O O Si O O O Si O O Si O O O Hf Hf Hf O O Hf Hf O O O O Hf O O O Hf O O Hf O O O Hf O O Hf Hf Hf O Hf O O O O Hf O Hf O O O Hf Hf O O O O Hf O Hf O Hf O O O O Hf O O O O O O O Hf O O O O Hf Hf O Rb O Rb O Rb Nb Rb O O O Rb O Rb Nb O", "tags": "1011111110001011000010010010010011111100010010001011111110001100110001112112111111112222111212121212212112212222211121222121221212221121112112221111111111111111", "positions_angstrom": [[6.986, 4.463, 11.685], [1.604, 3.578, 8.894], [8.959, 1.819, 9.63], [0.066, 2.851, 11.257], [7.623, 5.869, 12.168], [8.367, 9.752, 10.094], [6.537, 10.311, 12.901], [6.354, 4.634, 10.17], [6.085, 9.39, 10.674], [5.848, 6.997, 9.256], [1.526, 3.075, 7.361], [8.261, 9.441, 5.629], [9.068, 2.12, 11.211], [1.726, 1.472, 7.295], [10.095, 6.65, 11.958], [1.106, 6.679, 11.413], [8.939, 3.014, 6.276], [4.393, 4.19, 7.303], [9.164, 0.213, 7.752], [5.529, 4.785, 6.244], [4.133, 0.541, 10.92], [5.599, 0.946, 6.458], [9.341, 0.075, 6.135], [2.321, 1.12, 12.842], [7.541, 5.536, 7.814], [2.897, 3.779, 6.697], [5.778, 4.164, 12.701], [0.413, 10.182, 5.873], [8.28, 0.438, 9.073], [2.099, 7.152, 12.55], [4.138, 5.215, 8.535], [7.196, 8.347, 6.262], [1.376, 5.138, 10.89], [8.147, 8.442, 12.165], [1.606, 10.493, 10.511], [2.636, 1.033, 11.284], [1.914, 9.108, 9.707], [3.26, 3.713, 13.092], [1.435, 9.415, 8.113], [3.192, 10.084, 6.225], [8.231, 4.339, 5.572], [8.6, 0.78, 11.982], [5.116, 2.912, 7.998], [6.744, 0.899, 8.788], [8.497, 6.835, 9.918], [7.1, 5.345, 6.254], [7.702, 2.66, 7.299], [7.386, 6.855, 8.758], [3.44, 8.664, 10.071], [7.171, 6.848, 5.574], [1.344, 3.547, 10.516], [5.086, 5.617, 9.819], [2.912, 2.266, 13.924], [8.095, 3.324, 11.699], [4.68, 9.769, 10.062], [8.576, 7.028, 11.579], [7.528, 9.875, 11.615], [1.708, 10.411, 6.857], [7.702, 8.119, 7.791], [9.097, 1.572, 5.484], [4.312, 4.864, 12.68], [4.199, 6.134, 13.659], [4.488, 10.1, 8.454], [6.295, 1.896, 7.596], [1.098, 7.749, 10.137], [2.59, 2.57, 10.782], [5.653, 8.899, 6.279], [4.717, 10.113, 6.845], [10.487, 3.394, 6.786], [4.34, 1.544, 14.302], [3.14, 7.381, 13.829], [4.17, 5.546, 11.146], [5.41, 5.618, 24.455], [1.857, 5.642, 20.735], [5.876, 5.672, 18.891], [6.849, 9.121, 22.928], [11.091, 2.134, 19.317], [4.382, 2.103, 20.673], [7.169, 3.706, 18.823], [8.486, 0.378, 20.301], [3.242, 7.36, 20.244], [7.12, 0.373, 18.806], [9.633, 2.118, 20.683], [7.111, 2.089, 20.809], [2.968, 5.62, 24.403], [1.598, 2.12, 22.923], [10.661, 9.12, 24.454], [5.734, 0.371, 22.637], [4.669, 3.744, 18.755], [5.815, 2.09, 19.251], [1.903, 7.31, 18.652], [10.983, 7.37, 22.64], [5.795, 9.154, 19.263], [5.735, 7.369, 22.641], [7.148, 5.612, 20.687], [10.984, 3.871, 22.639], [11.093, 9.207, 19.059], [2.968, 2.12, 24.396], [1.899, 3.799, 18.861], [9.515, 3.868, 24.032], [6.852, 2.12, 22.933], [8.479, 3.875, 20.328], [10.661, 5.619, 24.454], [8.526, 7.352, 20.267], [4.365, 9.125, 20.659], [5.734, 3.869, 22.64], [3.01, 0.368, 22.441], [1.876, 2.116, 20.834], [1.6, 5.621, 22.928], [2.968, 9.124, 24.401], [4.262, 3.868, 24.029], [8.219, 2.123, 24.41], [8.262, 3.865, 22.448], [9.607, 9.117, 20.438], [3.304, 3.885, 20.324], [11.119, 5.54, 19.075], [8.262, 0.375, 22.448], [5.774, 9.882, 15.604], [8.261, 7.37, 22.447], [5.409, 9.119, 24.452], [4.262, 0.368, 24.026], [6.077, 5.602, 16.981], [6.849, 5.619, 22.93], [9.924, 7.35, 18.536], [4.263, 7.368, 24.03], [8.219, 9.123, 24.401], [7.155, 7.511, 18.835], [3.012, 3.871, 22.442], [1.848, 9.098, 20.694], [9.514, 7.369, 24.03], [10.663, 2.118, 24.452], [10.983, 0.369, 22.636], [0.718, 5.505, 16.952], [4.645, 0.374, 18.798], [5.41, 2.117, 24.455], [7.11, 9.164, 20.809], [0.736, 9.146, 16.974], [3.242, 0.369, 20.328], [8.219, 5.621, 24.403], [3.901, 8.803, 13.604], [9.645, 5.624, 20.467], [3.012, 7.369, 22.446], [1.599, 9.12, 22.927], [9.515, 0.369, 24.031], [9.889, 0.494, 18.712], [7.492, 7.741, 16.203], [9.889, 3.769, 18.74], [0.344, 4.733, 14.296], [1.853, 0.466, 18.849], [3.468, 4.609, 16.532], [5.079, 10.272, 14.091], [0.139, 6.446, 7.869], [10.012, 7.268, 15.18], [1.849, 2.583, 15.007], [4.352, 5.637, 20.404], [10.383, 0.814, 15.975], [2.369, 7.229, 15.198], [8.174, 4.175, 16.509], [0.773, 7.342, 16.444], [4.662, 7.504, 18.732]]}, "run_times": ["melt and quench of 2 cells with the learned potential PET-MAD, 64 runs (160 atoms): 2,134 to 6,205 s each on 4 vCPUs (AMD EPYC, Intel Xeon).", "r²SCAN relaxation, 126 runs (160 atoms): 122 to 906 s each on 16 vCPUs (AMD EPYC, Intel Xeon).", "HSE06 single point, 4 runs (160 atoms): 405 to 897 s each on 16 vCPUs (AMD EPYC, Intel Xeon)."]}